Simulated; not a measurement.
{"material": "amorphous Si₀.₈Zn₀.₂O₁.₈ on monolayer WSe₂", "family": "amorphous insulators on monolayer channels", "design": {"channel": "WSe2", "host": "Si", "guest": "Zn", "share": 0.2, "nitrogen": 0}, "what": "one cell of amorphous Si₀.₈Zn₀.₂O₁.₈", "formula": "Zn8O72Si32", "method": "Quenched from the melt with the learned potential PET-MAD, which also gave the vibrations, and relaxed with its cell in r²SCAN (our DFT code). The gap with vibrations is from one snapshot, so its difference from the gap at rest is noisy. A gap is at Γ. It passes over one filled level for every 20 anions, and up to as many empty ones that are spread over fewer than ten atoms. The optical permittivity is from r²SCAN in VASP.", "check_against_measurements": {"summary": "This method failed its check, against 20 barriers for holes by photoemission on MoS₂ and WS₂ of one or more layers. A change of insulator was 1.31 eV off (root mean square), where 0.5 was allowed and predicting no change gives 1.28. The values were 1.0 eV off, and the worst, one each of TiO₂ and ZnO, 2.5 eV. Three changes of channel on silica were 0.95 eV off, against 0.57. Six conduction edges by internal photoemission were from 0.4 eV too low to 1.4 eV too high. These figures are from before hydrogen was tethered to the anions in the melt. The channel's gap, which the barrier for electrons subtracts, is unchecked, as are the density, the permittivity and the bonds.", "properties": {}}, "caveats": ["By our own rule, a cell is partly crystallised if its cations' strongest Bragg peak is over half a perfect crystal's. Glassy ones have 0.15 to 0.4 of it, and some lie between.", "The hybrid's gaps of these glasses can miss those of real films by about 2 eV either way. Silica's is 9.9 eV against a measured 8.9 (Afanas'ev and Stesmans, 2000)."], "quench_ps": 14.1, "partly_crystallised": false, "density_g_cm3": 2.69, "optical_permittivity_zz": 2.312, "gap_ev": {"r2scan": 4.638, "hse06": 5.913, "dielectric_dependent_pbe0": 8.585, "dielectric_dependent_pbe0_with_vibrations": 8.461}, "cations": {"Si": {"anions_around": 4.0, "median_bond_angstrom": 1.619}, "Zn": {"anions_around": 4.125, "median_bond_angstrom": 1.981}}, "largest_force_left_ev_angstrom": 0.05, "structure_from_learned_potential": {"lattice_angstrom": [[11.676, 0.0, 0.0], [0.0, 11.676, 0.0], [0.0, 0.0, 11.676]], "sites_fractional": [["Si", 0.2013, 0.1732, 0.2741], ["O", 0.2281, 0.8436, 0.6401], ["Zn", 0.8973, 0.4522, 0.0935], ["O", 0.882, 0.9714, 0.4226], ["Zn", 0.9378, 0.2633, 0.9332], ["Si", 0.5594, 0.7262, 0.6122], ["Si", 0.4144, 0.6041, 0.0498], ["O", 0.9105, 0.2798, 0.0999], ["O", 0.5005, 0.0456, 0.7158], ["O", 0.9202, 0.5231, 0.321], ["O", 0.6321, 0.2342, 0.6923], ["Si", 0.4558, 0.2297, 0.2104], ["Zn", 0.2524, 0.8359, 0.9752], ["O", 0.7247, 0.5996, 0.397], ["O", 0.0088, 0.6554, 0.8597], ["O", 0.1345, 0.2629, 0.9528], ["O", 0.4408, 0.7874, 0.6486], ["Zn", 0.1197, 0.3681, 0.0641], ["O", 0.1741, 0.0394, 0.2758], ["Si", 0.3241, 0.7829, 0.7212], ["O", 0.955, 0.0953, 0.8911], ["O", 0.4188, 0.2399, 0.6251], ["Si", 0.0404, 0.7661, 0.345], ["Si", 0.4229, 0.4729, 0.2581], ["O", 0.6282, 0.4259, 0.8186], ["O", 0.8448, 0.8118, 0.8243], ["O", 0.5082, 0.1577, 0.106], ["O", 0.1794, 0.0572, 0.8884], ["O", 0.2333, 0.8871, 0.1198], ["O", 0.0916, 0.231, 0.2075], ["Si", 0.818, 0.9991, 0.3019], ["Si", 0.3128, 0.3163, 0.6715], ["O", 0.3534, 0.1965, 0.94], ["O", 0.7017, 0.004, 0.817], ["O", 0.6937, 0.0546, 0.3301], ["Si", 0.8923, 0.4937, 0.6252], ["Si", 0.9338, 0.0368, 0.5348], ["O", 0.792, 0.8887, 0.223], ["Zn", 0.8267, 0.1055, 0.7837], ["O", 0.0025, 0.4814, 0.7086], ["O", 0.5754, 0.2312, 0.907], ["O", 0.3828, 0.7365, 0.0419], ["Si", 0.2267, 0.1883, 0.8823], ["Si", 0.8598, 0.2768, 0.4564], ["O", 0.9083, 0.5969, 0.5348], ["O", 0.7438, 0.4661, 0.0666], ["Si", 0.2325, 0.3695, 0.4264], ["Si", 0.2998, 0.5308, 0.8183], ["Si", 0.6971, 0.7996, 0.1737], ["Zn", 0.7124, 0.809, 0.9189], ["O", 0.0992, 0.794, 0.4662], ["Si", 0.0554, 0.0128, 0.9368], ["O", 0.572, 0.1072, 0.5174], ["O", 0.6142, 0.7551, 0.2768], ["Si", 0.5983, 0.6487, 0.3669], ["Si", 0.5294, 0.1574, 0.6382], ["Si", 0.9492, 0.2202, 0.2174], ["O", 0.0507, 0.8769, 0.8948], ["Si", 0.5671, 0.9775, 0.817], ["O", 0.4728, 0.3642, 0.1881], ["O", 0.795, 0.2615, 0.8373], ["O", 0.935, 0.1731, 0.5103], ["O", 0.5652, 0.8402, 0.8379], ["O", 0.5266, 0.5464, 0.3085], ["O", 0.3529, 0.5462, 0.1622], ["O", 0.0134, 0.7985, 0.6812], ["O", 0.3287, 0.8506, 0.8397], ["O", 0.057, 0.477, 0.1585], ["O", 0.6349, 0.8581, 0.0642], ["O", 0.9711, 0.438, 0.9332], ["O", 0.2924, 0.6474, 0.7449], ["O", 0.3191, 0.2017, 0.2081], ["O", 0.2337, 0.2333, 0.7505], ["O", 0.3421, 0.4243, 0.3604], ["Si", 0.0344, 0.5187, 0.8398], ["O", 0.6692, 0.8048, 0.602], ["O", 0.9054, 0.7386, 0.3654], ["Zn", 0.4848, 0.8473, 0.9887], ["Zn", 0.7677, 0.8857, 0.6903], ["O", 0.0544, 0.0126, 0.0763], ["O", 0.3751, 0.5388, 0.9341], ["O", 0.6977, 0.6233, 0.8998], ["O", 0.5228, 0.1992, 0.3265], ["O", 0.0603, 0.9875, 0.5655], ["O", 0.8528, 0.0181, 0.6446], ["O", 0.2129, 0.2345, 0.3971], ["O", 0.8983, 0.0925, 0.2356], ["O", 0.913, 0.2959, 0.3289], ["O", 0.1036, 0.651, 0.2975], ["O", 0.8701, 0.3809, 0.5469], ["Si", 0.0565, 0.5212, 0.2906], ["Si", 0.6719, 0.5507, 0.779], ["O", 0.7551, 0.6865, 0.1106], ["O", 0.123, 0.4414, 0.3818], ["O", 0.5516, 0.5903, 0.0649], ["O", 0.4982, 0.021, 0.9348], ["Si", 0.1021, 0.8561, 0.5891], ["O", 0.2452, 0.3711, 0.5633], ["Si", 0.8597, 0.6153, 0.4063], ["Si", 0.6613, 0.2916, 0.8167], ["Si", 0.687, 0.5843, 0.0388], ["Si", 0.1288, 0.9492, 0.1776], ["O", 0.7882, 0.5291, 0.7084], ["O", 0.7246, 0.2493, 0.437], ["O", 0.5804, 0.6174, 0.7013], ["O", 0.5326, 0.6788, 0.483], ["Si", 0.9795, 0.784, 0.8153], ["O", 0.3539, 0.425, 0.7467], ["O", 0.1706, 0.4984, 0.8596], ["Si", 0.6298, 0.1538, 0.4014], ["Si", 0.4815, 0.1552, 0.9713], ["O", 0.0457, 0.8651, 0.2503]]}, "structure_after_r2scan": {"lattice_angstrom": [[11.652, -0.065, -0.149], [-0.065, 11.822, 0.006], [-0.149, 0.006, 11.534]], "sites_fractional": [["Si", 0.1974, 0.1697, 0.2762], ["O", 0.2289, 0.8463, 0.6426], ["Zn", 0.8981, 0.4442, 0.0982], ["O", 0.8825, 0.9718, 0.4232], ["Zn", 0.9463, 0.2617, 0.9374], ["Si", 0.5599, 0.7239, 0.6124], ["Si", 0.4194, 0.6077, 0.0509], ["O", 0.9036, 0.2767, 0.0982], ["O", 0.4923, 0.0501, 0.7197], ["O", 0.9186, 0.5219, 0.3102], ["O", 0.6271, 0.2358, 0.6971], ["Si", 0.4515, 0.2275, 0.2133], ["Zn", 0.2531, 0.8295, 0.9813], ["O", 0.7228, 0.5933, 0.3909], ["O", 0.0089, 0.6615, 0.859], ["O", 0.1422, 0.2688, 0.958], ["O", 0.4388, 0.7782, 0.648], ["Zn", 0.134, 0.4089, 0.0284], ["O", 0.1758, 0.0355, 0.2808], ["Si", 0.3226, 0.7763, 0.7192], ["O", 0.9607, 0.0982, 0.8885], ["O", 0.4138, 0.2427, 0.627], ["Si", 0.038, 0.7636, 0.3429], ["Si", 0.4179, 0.4686, 0.2546], ["O", 0.6324, 0.4256, 0.8201], ["O", 0.8445, 0.816, 0.8215], ["O", 0.5067, 0.1557, 0.1115], ["O", 0.1833, 0.0616, 0.8956], ["O", 0.2299, 0.8842, 0.1232], ["O", 0.084, 0.2212, 0.2134], ["Si", 0.8115, 0.9998, 0.3035], ["Si", 0.3077, 0.3161, 0.6728], ["O", 0.3608, 0.1992, 0.9353], ["O", 0.7019, 0.0119, 0.8092], ["O", 0.687, 0.05, 0.3363], ["Si", 0.8938, 0.4922, 0.623], ["Si", 0.938, 0.0391, 0.5347], ["O", 0.7871, 0.889, 0.2253], ["Zn", 0.8292, 0.1119, 0.7821], ["O", 0.0083, 0.4878, 0.7066], ["O", 0.5848, 0.2322, 0.9165], ["O", 0.389, 0.7387, 0.0553], ["Si", 0.2289, 0.192, 0.8855], ["Si", 0.8618, 0.2739, 0.4573], ["O", 0.9083, 0.5909, 0.5285], ["O", 0.7451, 0.4647, 0.0685], ["Si", 0.2283, 0.3687, 0.4246], ["Si", 0.2989, 0.5343, 0.816], ["Si", 0.6977, 0.7947, 0.1743], ["Zn", 0.7133, 0.8031, 0.9134], ["O", 0.0972, 0.7945, 0.466], ["Si", 0.0585, 0.0148, 0.9379], ["O", 0.5669, 0.1071, 0.5224], ["O", 0.6121, 0.7509, 0.275], ["Si", 0.5964, 0.6449, 0.3643], ["Si", 0.5231, 0.16, 0.6413], ["Si", 0.9441, 0.2181, 0.2176], ["O", 0.0534, 0.8811, 0.893], ["Si", 0.5683, 0.9829, 0.8171], ["O", 0.4676, 0.3604, 0.188], ["O", 0.8002, 0.2652, 0.8372], ["O", 0.9426, 0.1735, 0.5084], ["O", 0.5672, 0.8468, 0.8334], ["O", 0.5204, 0.5445, 0.3067], ["O", 0.3506, 0.5394, 0.1523], ["O", 0.0124, 0.8012, 0.6788], ["O", 0.3313, 0.8326, 0.8458], ["O", 0.0617, 0.4759, 0.154], ["O", 0.6374, 0.8466, 0.0583], ["O", 0.9748, 0.4433, 0.9321], ["O", 0.2822, 0.6425, 0.7329], ["O", 0.3152, 0.1976, 0.21], ["O", 0.228, 0.2336, 0.7503], ["O", 0.3356, 0.4236, 0.3563], ["Si", 0.0332, 0.5273, 0.8394], ["O", 0.6665, 0.8066, 0.6031], ["O", 0.9029, 0.7339, 0.3605], ["Zn", 0.4849, 0.8434, 0.9813], ["Zn", 0.7647, 0.8962, 0.6859], ["O", 0.0535, 0.0119, 0.0783], ["O", 0.3825, 0.5544, 0.9263], ["O", 0.7037, 0.622, 0.902], ["O", 0.5214, 0.2012, 0.3315], ["O", 0.0642, 0.9889, 0.5661], ["O", 0.857, 0.0231, 0.6443], ["O", 0.2124, 0.2343, 0.3992], ["O", 0.8867, 0.0936, 0.2349], ["O", 0.9069, 0.2962, 0.3274], ["O", 0.102, 0.6504, 0.2976], ["O", 0.8729, 0.3767, 0.5499], ["Si", 0.0566, 0.521, 0.2861], ["Si", 0.6773, 0.5486, 0.7799], ["O", 0.7601, 0.6826, 0.1188], ["O", 0.1182, 0.4405, 0.3814], ["O", 0.556, 0.5897, 0.0669], ["O", 0.5048, 0.023, 0.9379], ["Si", 0.1021, 0.8583, 0.5887], ["O", 0.2422, 0.3743, 0.5633], ["Si", 0.8585, 0.6103, 0.3979], ["Si", 0.6649, 0.2927, 0.8213], ["Si", 0.6916, 0.5829, 0.0428], ["Si", 0.1277, 0.9474, 0.1809], ["O", 0.7928, 0.5274, 0.7088], ["O", 0.7264, 0.2417, 0.4441], ["O", 0.5855, 0.6168, 0.7021], ["O", 0.5345, 0.6744, 0.4821], ["Si", 0.9788, 0.7892, 0.8137], ["O", 0.3464, 0.4236, 0.7528], ["O", 0.1716, 0.5078, 0.8722], ["Si", 0.6273, 0.1504, 0.4064], ["Si", 0.487, 0.1557, 0.9738], ["O", 0.0427, 0.8625, 0.2486]]}, "run_times": ["r²SCAN and HSE06 on the channel in our DFT code, 2 runs (3 to 12 atoms): 24 to 45 s each on 16 vCPUs (AMD EPYC, Intel Xeon).", "melt, quench and vibrations of the glass with PET-MAD, 6 runs (112 atoms): 1,899 to 2,480 s each on 4 vCPUs (AMD EPYC).", "r²SCAN relaxation of the glass in our DFT code, 6 runs (112 atoms): 128 to 332 s each on 16 vCPUs (AMD EPYC).", "levels of the glass in our DFT code, once with HSE06 and twice with dielectric-dependent PBE0, 6 runs (112 atoms): 210 to 525 s each on 16 vCPUs (AMD EPYC, Intel Xeon).", "melt and quench of the film with PET-MAD, 16 runs (152 atoms): 908 to 1,952 s each on 4 vCPUs (AMD EPYC, Intel Xeon).", "relaxation of the sheet on the film with PET-MAD and D3, 16 runs (188 atoms): 293 to 1,693 s each on 4 vCPUs (AMD EPYC, Intel Xeon).", "r²SCAN+rVV10 relaxation of the stack in our DFT code, 16 runs (188 atoms): 81 to 198 s each on 16 vCPUs (AMD EPYC, Intel Xeon)."]}